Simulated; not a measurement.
{"formula": "Sr5Si2N6", "space_group": "C2/c", "property": "dielectric response", "method": {"name": "r²SCAN perturbation theory, at 0 K", "program": "dft", "known_error": "In our tests against measurements, in r²SCAN, electronic permittivities of main-group and closed-shell compounds were typically 4% too high (65 crystals), and static ones from 20 to 40 were 16% off (20, mostly measured at room temperature)."}, "notes": ["The indices and the reflectance, at normal incidence, hold well below the gap and above the vibrations, and the polarisability is by Clausius and Mossotti's relation. A single permittivity is a mean over directions, and the single index and the reflectance follow from the mean electronic permittivity. The principal indices are listed lowest first, and the birefringence is their spread.", "Tensors have x along a and y in the plane of a and b, and a Born tensor is that of the atom at its site's listed position, with a row for each direction of the field. An element's sites are numbered in the structure's order.", "The listed frequencies are harmonic, at Γ and transverse, with each degenerate set given once. Stability away from Γ wasn't calculated.", "The remaining notes are on the crystal's structure and ground state.", "The gap in r²SCAN is typically 20 to 30% too narrow, by our tests."], "caution": "Some of these results are doubtful; see the notes after them.", "values": {"static_permittivity": 20.2, "electronic_permittivity": 4.94, "ionic_permittivity": 15.2, "refractive_index": 2.22, "principal_refractive_indices": [2.204, 2.228, 2.236], "birefringence": 0.032, "reflectance_below_the_gap": 0.144, "electronic_polarisability_Å3_per_formula_unit": 29.2, "static_permittivity_tensor": [[26.3, 0, 4.6], [0, 16.9, 0], [4.6, 0, 17.4]], "electronic_permittivity_tensor": [[4.96, 0, -0.01], [0, 5.0, 0], [-0.01, 0, 4.86]], "born_charges_e": [{"site": "Sr1", "mean": 2.41, "tensor": [[2.34, 0, -0.14], [0, 2.14, 0], [-0.03, 0, 2.74]]}, {"site": "Sr2", "mean": 2.41, "tensor": [[2.49, -0.08, -0.05], [-0.12, 2.68, -0.12], [-0.04, -0.2, 2.05]]}, {"site": "Sr3", "mean": 2.32, "tensor": [[2.32, -0.32, 0.1], [-0.36, 2.04, 0.43], [-0.08, 0.3, 2.61]]}, {"site": "Si", "mean": 2.54, "tensor": [[2.83, -0.03, 0], [0, 2.11, -0.81], [-0.1, -0.86, 2.69]]}, {"site": "N1", "mean": -2.84, "tensor": [[-3.36, 0.54, -0.48], [0.36, -2.4, 0.27], [-0.34, 0.25, -2.77]]}, {"site": "N2", "mean": -2.82, "tensor": [[-3.16, -0.42, 0.48], [-0.36, -2.5, 0.33], [0.45, 0.31, -2.81]]}, {"site": "N3", "mean": -2.81, "tensor": [[-2.3, -0.05, 0.02], [-0.07, -3.0, 0.07], [0.12, 0.27, -3.13]]}], "infrared_active_frequencies_cm-1": [50, 57, 73, 83, 100, 119, 127, 137, 146, 162, 167, 174, 187, 198, 218, 224, 257, 276, 300, 300, 359, 372, 424, 429, 468, 470, 525, 528, 627, 632, 726, 730, 732, 786, 806, 841], "permittivity_that_each_adds": [0.79, 1.48, 1.59, 3.29, 0.33, 0.45, 0.0, 0.24, 0.0, 0.03, 0.3, 0.16, 1.58, 0.44, 0.03, 1.17, 1.38, 0.1, 0.28, 0.04, 0.0, 0.0, 0.07, 0.08, 0.18, 0.03, 0.07, 0.0, 0.07, 0.34, 0.26, 0.02, 0.14, 0.0, 0.28, 0.02], "other_optical_frequencies_cm-1": [58, 71, 84, 99, 109, 113, 120, 126, 135, 145, 156, 176, 179, 181, 188, 224, 227, 254, 264, 278, 281, 390, 396, 402, 426, 431, 436, 471, 473, 560, 568, 589, 589, 715, 718, 753, 756, 834, 840], "highest_polar_longitudinal_frequency_cm-1": 889}, "structure": {"cell": {"a": 10.138, "b": 6.47, "c": 13.371, "beta": 100.31}, "sites": [["Sr", "4e", 0, 0.1136, 0.25], ["Sr", "8f", 0.0596, 0.2359, 0.9955], ["Sr", "8f", 0.155, 0.4233, 0.7145], ["Si", "8f", 0.2247, 0.3649, 0.4258], ["N", "8f", 0.0653, 0.4485, 0.3745], ["N", "8f", 0.1525, 0.055, 0.6437], ["N", "8f", 0.2226, 0.083, 0.4416]], "relaxed_in": "r²SCAN", "starting_structure": "a calculated one from the Materials Project"}, "ground_state": {"method": "r²SCAN", "program": "dft", "energy_above_hull_meV_per_atom": 0, "magnetic_order": "none"}, "notes_on_the_results": {"notes": ["The k-mesh may be coarse for the vibrations. It wasn't refined further, since a small error in their forces would change the static permittivity by under 4%.", "Of the 15.2 that the ions add to the mean permittivity, 3.29 comes from the vibration at 83 cm⁻¹ (kinetic energy 68% Sr and 22% N), 1.59 from that at 73 cm⁻¹ (91% Sr) and 1.58 from that at 187 cm⁻¹ (43% Sr, 41% N and 16% Si). The lowest vibration that adds 0.1 or more is at 50 cm⁻¹ (95% Sr), and adds 0.79. The polar vibrations' mean frequency, weighted by what each adds and taken over inverse squares, is 93 cm⁻¹.", "The lowest optical vibration's kinetic energy is 95% Sr, and the highest one's 67% N and 33% Si.", "The structure's symmetry forbids piezoelectricity.", "The remaining notes are on the crystal's structure and ground state.", "Learned potentials relaxed some other structures of this formula and put them higher, and DFT didn't calculate them, so one may still be lower."]}, "run_times": {"this_property": ["r²SCAN DFPT Γ-point phonons, permittivity and Born charges with their ground state (26 atoms, 36 k-points, further k-points of its own for the field's response): 47 s on 16 vCPUs (AMD EPYC)."]}}